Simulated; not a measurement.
{"formula": "SiI4", "space_group": "Pa-3", "property": "relaxed structure and ground state", "method": {"name": "LDA", "program": "dft", "in_general": "The crystal is relaxed with density functional theory in a plane-wave PAW code, using LDA, the local density approximation, with spin. DFT starts from a learned potential's guess (PET-MAD or PET-OMat) where that lies near the starting structure, and from the starting structure too where the guess goes far. A few collinear magnetic orders are tried wherever a moment survives, and the relaxation keeps the starting symmetry unless such an order lowers it. All this is at 0 K, for perfectly ordered crystals, without zero-point energy, spin–orbit coupling, a Hubbard U or long-range dispersion forces.", "caveats": ["Spin–orbit coupling, which is left out, may narrow this gap. In our tests on 207 iodides, pooled over methods from PBE and r²SCAN to hybrids and G₀W₀, it took 0.2 eV off the gap in the median, and up to 0.5.", "Its PAW files were made for PBE, and in tests two programs' LDA formation energies typically differed by 0.01 eV per atom, and by 0.02 in oxides."]}, "structure": {"cell": {"a": 11.453}, "sites": [["Si", "8c", 0.13, 0.13, 0.13], ["I", "8c", 0.2522, 0.2522, 0.2522], ["I", "24d", 0.003, 0.2535, 0.0125]], "relaxed_in": "LDA", "starting_structure": "a measured one from the Crystallography Open Database", "before_relaxation": {"space_group": "Pa-3", "cell": {"a": 11.98}, "sites": [["Si", "8c", 0.1307, 0.1307, 0.1307], ["I", "8c", 0.2471, 0.2471, 0.2471], ["I", "24d", 0.0081, 0.248, 0.02]]}}, "values": {"volume_Å3_per_atom": 37.55, "density_g_per_cm3": 4.74, "formation_energy_eV_per_atom": -0.302, "band_gap_eV": 2.48, "least_direct_gap_eV": 2.48, "magnetic_order": "none"}, "measured": ["Measured at an unlisted temperature: a = 11.980 Å (Monatshefte für Chemie 131, 813, 2000; COD 1525681). The relaxed volume is 12.6% smaller. In the measured cell, the relaxed fractional coordinates put every atom within 0.13 Å of its measured place."], "notes_on_the_results": {"notes": ["Relaxed SiI₄: space group Pa-3, 40 atoms in the primitive cell, 37.55 Å³ per atom, 4.74 g/cm³", "Neighbours: Si has 4 I (1 at 2.42 and 3 at 2.43 Å) [SiI₄ tetrahedron]. I1 has 1 Si at 2.42 Å. I2 has 1 Si at 2.43 Å.", "The strongest bonds, judged by their lengths, form separate SiI₄ groups, and the shortest contact between those is I–I at 3.92 Å.", "Formation energy: −0.302 eV per atom, from Si (space group Fd-3m) and solid I₂ (space group Cmce).", "Magnetism: no moments survive from a start with parallel spins.", "Band gap (LDA): 2.48 eV, direct, at Γ. Spin–orbit coupling, which is left out, may narrow this gap. In our tests on 207 iodides, pooled over methods from PBE and r²SCAN to hybrids and G₀W₀, it took 0.2 eV off the gap in the median, and up to 0.5."]}, "run_times": {"this_calculation": ["LDA single point (40 atoms, 2×2×2 k-mesh, spin-polarised): 82 s on 4 vCPUs (AMD EPYC).", "LDA relaxation, 2 runs (40 atoms): 11 s (32 k-points, 2 steps) and 19 s (2×2×2 k-mesh, 6 steps) on 16 vCPUs (AMD EPYC).", "LDA single point with band energies, 2 runs (40 atoms, 2×2×2 k-mesh): 20 s (bands at 18 k-points) and 25 s (bands at 16 k-points) on 16 vCPUs (AMD EPYC).", "Together these used 25 vCPU-minutes."]}}